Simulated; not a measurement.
{"formula": "PtTi3Te6", "space_group": "R-3", "property": "band gap", "method": {"name": "HSE06, without phonons or spin–orbit coupling, but for the values that name the coupling", "program": "dft", "known_error": "In our tests HSE06 closed several narrow gaps, of up to 0.3 eV, and an optical one of 0.75 eV. A zero can also be false where the real crystal has a lower symmetry."}, "notes": ["The calculation keeps the crystal's symmetry, so it could miss a gap that needs orbitals or charges to order, or atoms to pair."], "structure": {"cell": {"a": 6.683, "c": 19.469}, "sites": [["Pt", "3a", 0, 0, 0], ["Ti", "3b", 0, 0, 0.5], ["Ti", "6c", 0, 0, 0.1633], ["Te", "18f", 0.0015, 0.3432, 0.919]], "relaxed_in": "r²SCAN", "starting_structure": "a guess, made by putting other elements into a known structure and scaling its cell"}, "values": {"band_gap_eV": 0.0, "band_gap_with_spin_orbit_eV": 0.0}, "ground_state": {"method": "r²SCAN", "program": "dft", "energy_above_hull_meV_per_atom": 104, "band_gap_eV": 0.0, "band_gap_with_spin_orbit_eV": 0.0, "magnetic_order": "none"}, "notes_on_the_results": {"notes": ["When HSE06 is made self-consistent with spin–orbit coupling, there is still no gap."]}, "run_times": {"this_property": ["HSE06 single point with band energies (10 atoms, 4×4×4 k-mesh, bands at 7 k-points): 41 s on 16 vCPUs (AMD EPYC).", "HSE06 single point (10 atoms, 4×4×4 k-mesh): 20 s on 16 vCPUs (AMD EPYC).", "r²SCAN+SOC single point with band energies (10 atoms, 100 k-points, with a search for the band edges over many further k-points): 40 s on 16 vCPUs (AMD EPYC).", "HSE06+SOC single point with band energies (10 atoms, 4×4×4 k-mesh, bands at 3 k-points): 4.4 min on 32 vCPUs (AMD EPYC).", "Together these used 2.8 vCPU-hours."]}}